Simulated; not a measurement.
{"formula": "SrWO4", "space_group": "I4_1/a", "property": "the phonon spectrum, its stability, and the vibrational entropy and zero-point energy", "method": {"name": "harmonic phonons, starting from the crystal as relaxed in r²SCAN", "program": "dft", "settings": {"functional": "r2SCAN"}, "run_in": "r²SCAN", "as_run": ["Harmonic phonons with r²SCAN, by frozen waves at 4 distinct wavevectors, interpolated by phonopy from a superlattice that is at least 10 Å across. The LO–TO splitting is from Born charges and ε∞ found by perturbation theory with r²SCAN."], "by_quantity": ["standard entropy: r²SCAN, harmonic, at 298 K", "heat capacity: r²SCAN, harmonic, at constant volume, at 298 K", "highest phonon at Γ without LO–TO splitting: r²SCAN, harmonic"], "in_general": "Force constants come from frozen waves, after relaxing the crystal again if the functional is another, and the LO–TO splitting from Born charges. Anharmonicity is left out, so a structure that heat keeps stable can have imaginary modes. Soft modes depend strongly on the cell, and therefore on the functional. Nine in ten simple crystals' entropies lie within 6% of measured ones (76 tests; CRC Handbook; Robie and Hemingway, 1995). The DFT code gives the forces and Born charges. Our own scripts find the force constants and frequencies at the calculated wavevectors. phonopy interpolates between them, and the scripts sum over its modes."}, "notes": ["Harmonic phonons with r²SCAN, by frozen waves at 4 distinct wavevectors, interpolated by phonopy from a superlattice that is at least 10 Å across. The LO–TO splitting is from Born charges and ε∞ found by perturbation theory with r²SCAN.", "Dispersion: every mode's frequency in cm⁻¹ along three lines from Γ, in the reciprocal axes of the conventional cell, up to the wave that doubles the primitive cell. A point with * is interpolated. At ζ = 0 the modes have the field of a long wave along that line."], "structure": {"origin_choice": 2, "cell": {"a": 5.431, "c": 11.93}, "sites": [["Sr", "4a", 0, 0.25, 0.125], ["W", "4b", 0, 0.25, 0.625], ["O", "16f", 0.1411, 0.015, 0.7076]], "relaxed_in": "r²SCAN", "starting_structure": "a calculated one from the Materials Project"}, "values": {"has_no_imaginary_phonon_by_r²SCAN": true, "lowest_optical_phonon_at_Γ_(negative_if_imaginary)_by_r²SCAN_in_cm⁻¹": 75, "highest_phonon_at_Γ_without_the_LO_shift_by_r²SCAN_in_cm⁻¹": 933, "lowest_phonon_among_the_waves_that_double_the_cell_(negative_if_imaginary)_by_r²SCAN_in_cm⁻¹": 54, "most_imaginary_phonon_(negative_or_0_if_there_is_none)_by_r²SCAN_in_cm⁻¹": 0, "top_of_the_phonon_spectrum_by_r²SCAN_in_cm⁻¹": 937, "mean_phonon_frequency_by_r²SCAN_in_cm⁻¹": 358, "ratio_of_the_lowest_phonon_gap's_upper_edge_to_its_lower_(1_if_there_is_no_gap)_by_r²SCAN": 1.9, "zero-point_energy_by_r²SCAN_in_meV_per_atom": 66.5, "vibrational_entropy_at_298_K_by_r²SCAN_in_J/(K·mol_of_atoms)": 23.3, "harmonic_heat_capacity_at_298_K_by_r²SCAN_in_J/(K·mol_of_atoms)": 19.0}, "notes_on_the_results": {"notes": ["Stability: no mode is imaginary at the wavevectors that were calculated, and the interpolation finds none between them, though it can miss a weak instability to a uniform strain.", "At Γ the optical modes are at 75, 103 (×2), 133 (×2), 134 (×2), 142, 152 (×2), 164, 195, 240 (×2), 241, 252, 306 (×2), 335, 335, 374, 380 (×2), 408, 412, 800, 802 (×2), 808 (×2), 840, 931 and 933 cm⁻¹. That is without the field of a longitudinal wave, which raises no mode above the highest. The whole spectrum's top is 937 cm⁻¹.", "On the zone's boundary, where a wave doubles the cell, the lowest mode at each point is 54 cm⁻¹ at q = (0, 0, 1), 58 cm⁻¹ at q = (1/2, 0, 1/2) and 67 cm⁻¹ at q = (1/2, 1/2, 0). The softest has 61% of its kinetic energy on W, 20% on Sr and 19% on O, and moves the atoms mostly perpendicular to c. Here q is in the reciprocal axes of the conventional cell.", "Branches, with each element's share of their kinetic energy: 28 from 0 to 419 cm⁻¹ (60% O, 21% Sr, 19% W); 6 from 794 to 905 cm⁻¹ (88% O, 12% W); 2 from 929 to 937 cm⁻¹ (100% O). The widest gap between them spans 375 cm⁻¹. The lowest gap runs from 419 to 794 cm⁻¹, and the frequency of its upper edge is 1.90 times that of its lower edge.", "The mean frequency is 358 cm⁻¹. By element it is 138 for Sr, 193 for W and 454 for O. At 298 K the root-mean-square displacement along one axis, averaged over all directions, is 0.085 Å for Sr, 0.079 Å for W and 0.103 Å for O.", "The zero-point energy is 66.5 meV per atom, and the vibrational free energy, with it, is 31 meV per atom at 298 K, −67 at 600 K and −252 at 1000 K. At 298 K the entropy is 23.3 and the heat capacity at constant volume 19.0 J/(K·mol of atoms), which is 76% of 3R. These leave out anharmonicity and thermal expansion.", "Along (ζ, 0, 0), ζ = 0: 0 (×3), 75, 103 (×2), 133 (×2), 134, 142, 145, 152, 164, 189, 195, 240 (×2), 241, 252, 306, 335, 335, 338, 374, 380 (×2), 408, 412, 800, 802 (×2), 808, 840, 905, 931, 933; ζ = 1/2*: 62, 66, 78, 92, 98, 105, 109, 121, 139, 142, 150, 153, 186, 192, 196, 202, 215, 229, 299, 313, 317, 351, 352, 367, 378, 385, 392, 399, 796, 802, 807, 817, 833, 895, 931, 935; ζ = 1: 54 (×2), 77 (×2), 81 (×2), 118 (×2), 152 (×4), 175 (×2), 193 (×2), 201 (×2), 324 (×2), 337 (×2), 357 (×2), 381 (×2), 406 (×2), 794 (×2), 817 (×2), 870 (×2), 933 (×2).", "Along (ζ, ζ, 0), ζ = 0: as above; ζ = 1/4*: 43, 49, 79, 85, 100, 102, 115, 126, 131, 145, 152, 160, 169, 196, 205, 208, 226, 246, 274, 308, 313, 348, 365, 365, 369, 380, 394, 410, 800, 808, 810, 815, 828, 892, 931, 935; ζ = 1/2: 67 (×2), 84 (×2), 95 (×2), 113 (×2), 136 (×2), 160 (×2), 184 (×2), 196 (×2), 232 (×2), 298 (×2), 336 (×2), 369 (×2), 374 (×2), 394 (×2), 804 (×2), 819 (×2), 852 (×2), 934 (×2).", "Along (0, 0, ζ), ζ = 0: 0 (×3), 75, 103 (×2), 133 (×2), 134 (×2), 152 (×2), 156, 164, 195, 240 (×2), 241, 300, 306 (×2), 335, 335, 374, 380 (×2), 412, 419, 802 (×2), 808 (×2), 840, 897, 931, 933; ζ = 1/2*: 33 (×2), 51, 81, 91 (×2), 123 (×2), 145 (×2), 151, 160, 161 (×2), 192, 219 (×2), 227, 313, 316 (×2), 343, 345, 364, 380 (×2), 409, 414, 797 (×2), 814 (×2), 850, 888, 932, 933; ζ = 1: 54 (×2), 77 (×2), 81 (×2), 118 (×2), 152 (×4), 175 (×2), 193 (×2), 201 (×2), 324 (×2), 337 (×2), 357 (×2), 381 (×2), 406 (×2), 794 (×2), 817 (×2), 870 (×2), 933 (×2)."]}, "run_times": {"this_calculation": ["r²SCAN single point, 11 runs (12 atoms, 72 k-points): 11 to 33 s each on 4 vCPUs, summing to 3.9 min.", "r²SCAN single point, 32 runs (24 atoms, 36 k-points): 9 to 31 s each on 16 vCPUs, summing to 8.3 min.", "r²SCAN DFPT permittivity and Born charges with their ground state (12 atoms, 75 k-points, 75-point k-mesh for the density and further k-points of its own for the field's response): 22 s on 16 vCPUs (Intel Xeon).", "phonopy, phonon spectrum and thermal properties from given force constants (12 atoms): 5 s on 4 vCPUs (AMD EPYC).", "phonopy, phonon dispersion from given force constants (12 atoms): 1 s on 4 vCPUs (AMD EPYC).", "Together these used 2.6 vCPU-hours."]}}